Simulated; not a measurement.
{"formula": "Ba8Bi4OF2", "space_group": "I4/mmm", "property": "surface energy and band edges", "of": {"face": "(1 0 1)", "terminations": ["BaO, with Ba at 0.43 Å beneath it as cut", "Ba, with Bi at 0.49 Å, Ba at 0.86 Å and F at 0.97 Å beneath it as cut"]}, "method": {"name": "r²SCAN+rVV10 on a slab, with HSE06 for the band edges that are marked so", "program": "dft", "known_error": "In our tests on ten faces, ionisation energies were on average 0.4 eV off in HSE06 and 0.8 in r²SCAN, and up to 1.1 and 1.7 too low (MgO), and seven faces' affinities 0.3 and 0.4 eV off on average, and up to 0.9 and 1.2; the surface energy is untested."}, "notes": ["The cut breaks 11.9 Ba–Bi (3.67 to 3.78 Å), 2.0 Ba–F (2.74 Å) and 2.0 Ba–O (2.61 to 3.20 Å) bonds per nm², for the two new faces together.", "The slab's two sides differ, so its energy and stress are their means, and any pair of numbers is in the order of the terminations.", "The slab is bare and stoichiometric. A learned potential (PET-OMat) chose its cut and starting positions, from which r²SCAN+rVV10 relaxed it, with its middle held. A reconstruction may have been missed.", "The remaining notes are on the crystal's structure and ground state.", "Without spin–orbit coupling, the gap in r²SCAN+rVV10 of a compound of Pb, Bi or Po can be far wider than the real one, as it is in PbTe and Bi₂Te₃.", "With spin–orbit coupling a gap in r²SCAN+rVV10 is usually too narrow, so it needn't be nearer the real one than the gap without."], "caution": "Some of these results are doubtful; see the notes after them.", "values": {"mean_surface_energy_J_per_m2": 0.62, "ionisation_energy_eV": [2.34, 2.56], "electron_affinity_eV": [1.81, 2.04], "ionisation_energy_hse06_eV": [2.38, 2.61], "electron_affinity_hse06_eV": [1.41, 1.64], "mean_tensile_surface_stress_averaged_over_directions_N_per_m": 0.3, "outer_atoms_move_out_from_slab_middle_A": [{"Ba": 0.05, "O": -0.13}, {"Ba": -0.44}]}, "structure": {"cell": {"a": 5.23, "c": 38.302}, "sites": [["Ba", "4c", 0, 0.5, 0], ["Ba", "4d", 0, 0.5, 0.25], ["Ba", "4e", 0, 0, 0.0836], ["Ba", "4e", 0, 0, 0.3404], ["Bi", "4e", 0, 0, 0.1787], ["Bi", "4e", 0, 0, 0.4329], ["O", "2a", 0, 0, 0], ["F", "4e", 0, 0, 0.2714]], "relaxed_in": "r²SCAN+rVV10", "starting_structure": "a calculated one, made by putting other elements into a structure from the Materials Project or the Crystallography Open Database and relaxing it with the learned potential PET-OMat", "slab": {"atoms": 45, "thickness_A": 15.5, "surface_cell": {"a": 5.23, "b": 19.5, "gamma": 97.7}}}, "ground_state": {"method": "r²SCAN+rVV10", "program": "dft", "energy_above_hull_meV_per_atom": 7, "magnetic_order": "none"}, "notes_on_the_results": {"notes": ["The values leave out spin–orbit coupling, which takes the crystal's gap from 0.52 to 0.00 eV, and can move both band edges. If it inverts the bands, the real face may have states that cross the gap.", "Another cut of this face gives 0.63 J/m²."]}, "run_times": {"this_property": ["The learned potential PET-OMat, first guess at the structure, which DFT may not use (15 atoms): 8 s on 4 vCPUs (Intel Xeon).", "The learned potential PET-OMat, screening and relaxations of candidate slabs, 4 runs: from 74 s (at most 128 atoms, 1 face) to 5.5 min (at most 128 atoms, 13 faces) on 16 vCPUs, summing to 9.6 min.", "r²SCAN+rVV10 single point, 19 runs: from 15 s (30 atoms, 42 k-points) to 18 min (75 atoms, 33 k-points, cell with vacuum) on 16 vCPUs, summing to 41 min.", "r²SCAN+rVV10 single point, 5 runs (15 atoms): from 18 s (16 k-points, cell with vacuum) to 52 s (84 k-points) on 4 vCPUs, summing to 2.6 min.", "r²SCAN+rVV10 relaxation in a fixed cell, 11 runs (cell with vacuum): from 12 s (15 atoms, 25 k-points, 6 steps) to 11 min (75 atoms, 10 k-points, 9 steps) on 16 vCPUs, summing to 32 min.", "r²SCAN+rVV10 single point with band energies, 5 runs (cell with vacuum): from 63 s (30 atoms, 121 k-points, bands at 17 k-points) to 22 min (150 atoms, 6 k-points, bands at 13 k-points) on 16 vCPUs, summing to 35 min.", "r²SCAN+rVV10 single point with band energies, 2 runs (15 atoms, bands at 1 k-point): 10 s (25 k-points) and 12 s (49 k-points) on 4 vCPUs (AMD EPYC).", "HSE06 single point with band energies (15 atoms, 25 k-points, bands at 1 k-point): 30 s on 16 vCPUs (AMD EPYC).", "HSE06 single point, 3 runs (cell with vacuum): from 36 s (15 atoms, 16 k-points) to 6.0 min (60 atoms, 4 k-points) on 16 vCPUs, summing to 8.3 min.", "Together these used 34 vCPU-hours.", "These runs were for 5 cuts of its faces together."]}}